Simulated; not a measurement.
{"formula": "Ca2NiAtO6", "space_group": "P2_1/c", "property": "electric field gradients and quadrupole couplings", "method": {"name": "r²SCAN+U (U = 2.4 eV on Ni)", "program": "our DFT code", "known_error": "In our tests on 74 crystals, none a known magnet or with a U, 83 quadrupole couplings lay typically 10% from the measured ones, but small ones can be far off, and in four salts with nearly degenerate d orbitals Fe's Mössbauer splittings were mostly 1.6 to 3 times too large."}, "notes": ["The gradients are for atoms at rest. Vzz is the tensor's principal value of largest size. A coupling is the size of eQVzz/h, for the isotope's tabulated quadrupole moment Q (Stone, IAEA, INDC(NDS)-0833, 2021). A site's number counts its element's sites in the structure's order.", "Spin–orbit coupling is left out, which can move the gradients at and beside At. In our tests it moved some heavy elements' by next to nothing, and Bi's in Bi₂Se₃ by over half.", "The gradient at Ni is less sure than the known error says. In our repeats of gradients over 0.3 × 10²¹ V/m² that passed our other checks, our DFT code's and VASP's sizes differed by over a quarter at 17 of 48 sites of Ni and 12 of 44 of Ir, against 4% of all others.", "We haven't compared a gradient at At with measurement, so the known error doesn't cover it.", "The gradients are those of the magnetic state, whose order, uneven filling of the orbitals or slight distortion can give a site a gradient or an asymmetry that the structure's symmetry forbids. Where it makes a site's atoms differ, the largest is given. An NQR line leaves out the hyperfine field of that order, which would split it.", "The remaining notes are on the crystal's structure and ground state.", "Nearly all the compounds of At from which the hull is built are copies of like elements' compounds, so a missing competing phase is likelier than usual.", "Spin–orbit coupling, left out unless a result names it, is strong in At. In our r²SCAN tests it raised four astatides' formation energies by 0.2 eV per At atom, lowered KAtF₄'s by as much, and narrowed the astatides' gaps by up to 0.9 eV.", "r²SCAN+U can choose the wrong magnetic order, or give one to a crystal that really has none."], "caution": "Some of these results are doubtful; see the notes after them.", "structure": {"cell": {"a": 5.527, "b": 5.727, "c": 9.573, "beta": 124.33}, "sites": [["Ca", "4e", 0.2297, 0.0584, 0.7471], ["Ni", "2a", 0, 0, 0], ["At", "2d", 0.5, 0, 0.5], ["O", "4e", 0.1426, 0.2016, 0.4472], ["O", "4e", 0.2441, 0.7015, 0.4427], ["O", "4e", 0.3546, 0.0411, 0.2474]], "relaxed_in": "r²SCAN+U (U = 2.4 eV on Ni)", "starting_structure": "a guess, made by putting other elements into another crystal's structure, with its cell estimated from like compounds, by learned potentials and a fit to DFT's volumes"}, "values": {"sites": {"Ca": {"Vzz_1e21_V_per_m2": -2.58, "asymmetry": 0.43, "isotope": "43Ca", "quadrupole_coupling_size_MHz": 2.55, "highest_NQR_line_MHz": 0.535}, "Ni": {"Vzz_1e21_V_per_m2": -0.16, "asymmetry": 0.93, "isotope": "61Ni", "quadrupole_coupling_size_MHz": 0.628, "highest_NQR_line_MHz": 0.357}, "At": {"Vzz_1e21_V_per_m2": 2.74, "asymmetry": 0.83}, "O1": {"Vzz_1e21_V_per_m2": 11.1, "asymmetry": 0.03, "Vzz_axis": "towards a neighbouring At", "isotope": "17O", "quadrupole_coupling_size_MHz": 6.86, "highest_NQR_line_MHz": 2.06}, "O2": {"Vzz_1e21_V_per_m2": 11.4, "asymmetry": 0.03, "Vzz_axis": "towards a neighbouring At", "isotope": "17O", "quadrupole_coupling_size_MHz": 7.03, "highest_NQR_line_MHz": 2.11}, "O3": {"Vzz_1e21_V_per_m2": 11.1, "asymmetry": 0.17, "Vzz_axis": "towards a neighbouring At", "isotope": "17O", "quadrupole_coupling_size_MHz": 6.88, "highest_NQR_line_MHz": 2.05}}}, "ground_state": {"method": "r²SCAN+U", "program": "our DFT code", "energy_above_hull_meV_per_atom": 18, "magnetic_order": "ferromagnetic"}, "notes_on_the_results": {"notes": ["By Löwdin's projections, O1's p orbital along the axis of Vzz holds 1.49 electrons, and the two across it 1.79 each on average; O2's p orbital along the axis of Vzz holds 1.49 electrons, and the two across it 1.79 each on average; O3's p orbital along the axis of Vzz holds 1.49 electrons, and the two across it 1.79 each on average. These counts move charge from anions to cations, so they compare only between sites with like neighbours, and to about 0.03 electron. In our tests such counts followed large changes of a gradient, but not always those of about 10%.", "At Ca, Ni and At, a coarser mesh of k-points may change the gradient by up to a quarter, or by 0.04 × 10²¹ V/m² where it is small.", "Where the asymmetry is near 1, Vzz's sign and axis say little.", "The remaining notes are on the crystal's structure and ground state.", "The electrons with a U may settle in several states, and this is the lowest that a search found in this cell.", "The crystal comes out as a metal with its U, which suits insulators: a U favours moments, and an order of charges or orbitals that would open a gap can be missed."]}, "run_times": {"this_property": ["Our DFT code, r²SCAN+U single point with electric field gradients, 2 runs (20 atoms, spin-polarised): 2.0 min (350 k-points) and 3.6 min (756 k-points) on 16 vCPUs (Intel Xeon).", "Our DFT code, r²SCAN+U single point (20 atoms, 350 k-points, spin-polarised): 98 s on 16 vCPUs (Intel Xeon).", "Together these used 1.9 vCPU-hours."]}}